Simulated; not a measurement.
{"formula": "Fe(NH3)2C2O4", "space_group": "C2/c", "property": "Bader charges", "method": {"name": "r²SCAN+U+rVV10 (U = 2.5 eV on Fe), with Bader's analysis of the density", "program": "our DFT code", "known_error": "In our tests on over 100 crystals, our DFT code's and VASP's mean charges of an element differed by 0.01 e in the median, and by about 0.3 e at most, in perchlorates, where our DFT code's match a calculation with all the electrons."}, "notes": ["A Bader charge is not an oxidation state: in a salt it's usually smaller, and in an alloy it also counts how the atoms share the space.", "Our own script averages the atoms' charges, and gives any maximum of the density on a bond between two like atoms of a non-metal or metalloid to those atoms.", "The remaining notes are on the crystal's structure and ground state.", "In our tests on oxides, the gap in r²SCAN with a U missed measured ones by 0.5 eV on average, and was about as often too wide as too narrow.", "r²SCAN+U+rVV10 can choose the wrong magnetic order, or give one to a crystal that really has none."], "values": {"mean_charges_e": {"Fe": 1.49, "C": 1.73, "O": -1.27, "N": -1.22, "H": 0.43}, "mean_basin_volumes_Å3": {"Fe": 10.3, "C": 5.3, "O": 16.3, "N": 17.3, "H": 3.6}}, "structure": {"cell": {"a": 13.175, "b": 6.731, "c": 8.809, "beta": 128.27}, "sites": [["Fe", "4e", 0, 0.2615, 0.25], ["C", "8f", 0.0587, 0.056, 0.5881], ["O", "8f", 0.095, 0.2095, 0.5518], ["O", "8f", 0.1094, -0.0134, 0.7527], ["N", "8f", 0.1504, 0.4624, 0.3243], ["H", "8f", 0.129, 0.4208, 0.7349], ["H", "8f", 0.2021, 0.4828, 0.9614], ["H", "8f", 0.2157, 0.3776, 0.327]], "relaxed_in": "r²SCAN+U+rVV10 (U = 2.5 eV on Fe)", "starting_structure": "a measured one from the Crystallography Open Database"}, "ground_state": {"method": "r²SCAN+U+rVV10", "program": "our DFT code", "energy_above_hull_meV_per_atom": 54, "magnetic_order": "antiferromagnetic"}, "notes_on_the_results": {"notes": ["The basins leave out 7% of the cell, where the density is under 0.001 electrons per bohr³."]}, "run_times": {"this_property": ["Our DFT code, r²SCAN+U+rVV10 single point with Bader charges (30 atoms, 135 k-points, spin-polarised): 72 s on 16 vCPUs (AMD EPYC)."]}}